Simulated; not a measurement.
{"formula": "Tm5Ru2O12", "space_group": "C2/m", "property": "magnetic ground state among collinear orders", "method": {"name": "r²SCAN", "program": "our DFT code", "known_error": "On insulators without a U in our tests, it told rightly whether a magnet has a net moment or is an antiferromagnet in 124 of 135, missed measured ordered moments by 0.4 μB on average, and gave an order to 9 of 22 that really have none. Its competing phases and elements may have used any of our builds. Put on one zero, their energies agreed within 0.13 meV per atom in nine of ten, but about one magnetic run in fifty ended in another state."}, "notes": ["The moments are spins alone, and a site's is that within a sphere whose radius is about 0.4 of its atom's shortest bond. That holds only a third to three quarters of a 4d or 5d ion's spin.", "A label such as O1 counts that element's sites, in the structure's order.", "Tm is calculated as trivalent, with its 4f electrons held in the core, so their moment and levels are left out. Its PAW file is pslibrary's, regenerated with an added f projector that was set by agreement with VASP.", "Tm's empty 4f level may really lie below the conduction band, and narrow the gap."], "caution": "Some of these results are doubtful; see the notes after them.", "values": {"magnetic_order_without_4f_moments": "antiferromagnetic", "kind_of_order_is_decided_in_this_method": true, "net_moment_without_4f_moments_μB_per_formula_unit": 0.0, "site_moments_without_4f_moments_μB": {"Ru": [1.34, -1.34], "O1": [0.17, -0.17], "O4": [0.15, -0.15]}, "list_of_orders": [{"order": "the ground state's order (spins opposed in none of the Ru–Ru pairs at 2.70 Å, all at 3.01 Å, half at 6.05 Å and none at 7.21 Å)", "energy_meV_per_magnetic_atom": -9.5}, {"order": "spins opposed in none of the Ru–Ru pairs at 2.70 Å, all at 3.01 Å, half at 6.05 Å and all at 7.21 Å", "energy_meV_per_magnetic_atom": -9.4}, {"order": "spins opposed in none of the Ru–Ru pairs at 2.70 Å, none at 3.01 Å, all at 6.05 Å and all at 7.21 Å", "energy_meV_per_magnetic_atom": -4.5}, {"order": "spins opposed in none of the Ru–Ru pairs at 2.70 Å, none at 3.01 Å, all at 6.05 Å and none at 7.21 Å", "energy_meV_per_magnetic_atom": -4.1}, {"order": "parallel spins", "energy_meV_per_magnetic_atom": 0}, {"order": "spins opposed in all of the Ru–Ru pairs at 2.70 Å, all at 3.01 Å, all at 6.05 Å and none at 7.21 Å", "energy_meV_per_magnetic_atom": 127}]}, "structure": {"cell": {"a": 12.103, "b": 5.706, "c": 7.206, "beta": 107.53}, "sites": [["Tm", "2a", 0, 0, 0], ["Tm", "4i", 0.3019, 0, 0.1389], ["Tm", "4i", 0.3106, 0, 0.6735], ["Ru", "4h", 0, 0.2363, 0.5], ["O", "4i", 0.0008, 0, 0.3035], ["O", "4i", 0.4995, 0, 0.3118], ["O", "8j", 0.1532, 0.251, 0.0734], ["O", "8j", 0.166, 0.2598, 0.5849]], "relaxed_in": "r²SCAN", "starting_structure": "a calculated one from the Alexandria database"}, "ground_state": {"method": "r²SCAN", "program": "our DFT code", "energy_above_hull_meV_per_atom": 0}, "notes_on_the_results": {"notes": ["By their coarse meshes of k-points, the list's energies can be several meV off.", "Spins are parallel out to 2.70 Å, and opposed in all of the Ru–Ru pairs at 3.01 Å. The spins form (110) layers 2.4 to 2.7 Å apart, two up and two down.", "This is the lowest state found from 13 collinear starts. The list's distances and energies, per Ru, are from rougher runs with fewer k-points, on the structure relaxed from parallel spins. With the full k-points, and relaxed only where that promised a gain, this state lies 9.5 meV per Ru below parallel spins. Relaxing this order promised next to no gain, so its structure is the one to which the parallel start relaxed. The list leaves out further states, from −0.8 up.", "Without a U, the gap in r²SCAN of a compound with moments on an open d shell can be several times too narrow.", "The ground state leaves out spin–orbit coupling, which is strong on Ru, and can change or remove the moments, and with them the order and any gap."]}}